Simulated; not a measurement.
{"material": "amorphous SiO₂/largely crystalline HfO₂ with an oxide layer of P", "family": "dipole layers between amorphous silica and largely crystalline hafnia", "design": {"dopant": "P", "codopant": null, "share": 50}, "added_cations_1e14_per_cm2": {"P": 7.26}, "method": "Learned potentials made this structure. NEP89 quenched the two films, and PET-MAD relaxed them, and then, with every mass set to 25 u, melted the middle of the stack at 5000 K, held it at 3200 K for 4.5 ps, cooled it to 1400 K in 9 ps and then to 100 K, and relaxed it. r²SCAN at 500 eV (PAW, Γ point, dipole correction) then relaxed it for up to 12 steps, towards 0.12 eV/Å. Atoms tagged 0 stayed where the potentials put them, and those tagged 2 moved as one body. The undoped stacks' and crystalline oxides' values were calculated beforehand in the DFT code, with the same PAW files. A threshold shift is the vacuum step of a blank, which is the same stack with a layer of HfO₂, less this stack's. In trials with P alone, no chain of bonds joined the silica to the hafnia in 3 of 16 cells. The shift of such a cell is that of two separate faces with the oxide between them, and not of a bonded gate stack.", "check_against_measurements": "This method missed its check: for six elements, differences between mean shifts were 0.32 V off, where 0.25 was allowed and predicting no change gives 0.44. That supports a large change's direction, and not its size. The other quantities are unchecked. No measured shift was compared for P.", "limits": "There is no silicon channel, gate metal or fixed charge, and the layer was put at the interface by hand. The potentials have no explicit long-range electrostatics. PET-MAD's energies favour large dipoles more than r²SCAN's do, so it probably exaggerates differences between layers. The slab's free faces can set its gap. The melt's height is fixed by an assumed volume for each oxide, which the added thickness mostly repeats.", "note": "This is one small glass. Its step scatters from glass to glass by 0.6 to 1.2 V, depending on the layer, so only the mean of many is a prediction. A state's shares are as the DFT code divides it among the atoms, and another division would give other shares.", "zero_of_the_shifts": "The blank only adds HfO₂ to HfO₂, which should shift nothing, yet its vacuum step lies 0.26 ± 0.05 V from that of the stack with no layer, for an unknown cause. So the zero of these shifts is unsure by about that much, and those from the blank were mostly more negative than the measured ones.", "threshold_shift_of_all_cells_V": {"mean": -0.386, "standard_error": 0.126, "cells": 123, "mean_from_the_stack_with_no_layer": -0.117}, "r2SCAN": {"vacuum_step_hafnia_less_silica_eV": 1.485, "slab_gap_eV": 2.682, "highest_filled_state_shares": {"O": 0.96, "Si": 0.0, "Hf": 0.04, "P": 0.0}, "lowest_empty_state_shares": {"O": 0.7, "Si": 0.3, "Hf": 0.0, "P": 0.0}, "threshold_shift_V": -2.492, "largest_force_left_eV_per_angstrom": 0.08, "dopants": {"P": {"effective_coordination_number": 3.88, "oxygen_bond_angstrom": 1.535, "share_of_its_oxygens_on_Si": 0.27, "share_of_its_oxygens_on_Hf": 0.6}}, "Si_O_Si_bridges": 44, "oxygens_on_one_Si": 8, "O_O_bonds": 0}, "structure_from_the_learned_potentials": {"cell_angstrom": [10.5, 10.5, 30.0], "elements": "O Si O Si O O O O O O Si O Si O O O O Si O Si O O O Si O O Si O O O O Si Si Si O O Si O Si O O O O O O O Si Si Si O Si O Si Si O Si O O O O Si O Si Si O O O O O O Si O O Hf O O Hf Hf Hf Hf O Hf O O Hf O Hf Hf Hf Hf O Hf O O O Hf O O Hf Hf O O O O O O O O O O O Hf Hf O O O O O Hf O Hf Hf O Hf Hf O O O Hf O O O O O O O Hf O O O O O O O P O O O P O P O P O P O O O P O O P P O O O O O O O O O", "tags": "0111001110100100101001000110011000001110001100011101000001111011111110112112122221121222211112211221122221221212112122212112111222211211111212111111111111111111111111111111", "positions_angstrom": [[3.092, 1.121, 7.394], [0.835, 9.374, 10.195], [5.35, 5.811, 9.684], [6.027, 9.267, 10.676], [2.183, 6.984, 5.603], [3.866, 6.94, 7.643], [1.911, 4.334, 11.497], [10.256, 8.309, 9.605], [3.897, 2.44, 10.789], [9.058, 6.115, 8.312], [2.597, 2.896, 11.718], [5.565, 9.463, 7.236], [1.804, 0.98, 8.359], [7.957, 6.634, 11.456], [3.583, 2.873, 5.58], [0.832, 9.074, 6.241], [9.348, 2.348, 10.28], [8.568, 6.41, 6.802], [1.907, 10.042, 9.16], [7.041, 9.083, 7.797], [3.903, 4.361, 7.877], [1.693, 8.732, 11.412], [1.005, 6.893, 7.914], [4.42, 4.039, 6.363], [9.868, 6.897, 5.912], [4.805, 8.23, 10.742], [5.446, 1.851, 10.923], [9.535, 0.22, 5.233], [8.294, 2.97, 7.862], [10.415, 0.101, 10.707], [1.368, 2.11, 9.43], [8.001, 0.454, 5.766], [0.483, 0.132, 5.968], [3.167, 1.306, 5.789], [6.786, 10.088, 5.028], [8.024, 4.979, 6.179], [4.126, 6.685, 13.882], [7.111, 4.408, 12.621], [8.246, 5.014, 11.62], [7.524, 7.674, 7.044], [7.779, 2.079, 5.587], [0.487, 0.898, 7.415], [6.968, 9.034, 9.392], [1.045, 6.517, 12.668], [7.997, 10.326, 7.295], [5.934, 3.531, 6.569], [3.774, 6.914, 5.999], [8.062, 2.985, 9.487], [0.649, 5.328, 11.662], [1.281, 1.941, 11.874], [7.532, 3.424, 6.511], [4.716, 6.23, 12.409], [3.947, 5.738, 8.75], [5.308, 9.598, 5.639], [4.627, 8.132, 5.287], [0.841, 7.464, 6.39], [4.285, 0.281, 5.221], [6.597, 2.325, 9.873], [5.405, 0.241, 10.823], [8.983, 9.948, 14.666], [0.279, 1.663, 10.597], [4.343, 5.45, 5.535], [10.353, 6.791, 9.026], [4.528, 6.644, 10.851], [7.998, 4.459, 10.143], [3.067, 7.85, 13.548], [3.332, 3.028, 13.165], [3.095, 6.246, 10.086], [9.732, 4.704, 12.201], [1.712, 0.873, 5.156], [1.636, 8.006, 12.843], [0.281, 5.805, 10.188], [3.74, 3.129, 22.965], [8.218, 8.977, 16.463], [4.578, 1.846, 20.407], [8.941, 8.376, 24.92], [3.129, 8.378, 18.885], [10.238, 3.124, 24.548], [2.326, 8.377, 23.447], [4.99, 3.125, 24.55], [6.461, 10.125, 23.158], [8.02, 1.185, 19.297], [2.195, 8.922, 17.079], [8.99, 6.624, 22.962], [0.615, 9.988, 21.036], [8.94, 1.378, 24.92], [10.237, 6.624, 24.548], [10.239, 10.124, 24.549], [7.575, 1.375, 23.444], [2.492, 2.767, 17.481], [4.3, 7.025, 19.872], [3.239, 5.143, 19.553], [8.818, 1.838, 17.429], [8.99, 10.124, 22.962], [3.692, 8.378, 24.923], [8.413, 5.072, 19.56], [1.876, 6.678, 19.193], [3.691, 4.882, 24.924], [2.325, 4.878, 23.448], [5.882, 6.564, 20.985], [7.862, 9.518, 18.325], [0.882, 4.875, 24.97], [3.691, 1.378, 24.922], [8.941, 4.877, 24.921], [1.212, 6.627, 23.159], [7.23, 3.264, 19.385], [8.991, 3.125, 22.962], [6.134, 8.374, 24.968], [2.06, 3.32, 19.415], [6.463, 3.124, 23.159], [4.842, 4.708, 20.691], [4.989, 10.124, 24.549], [0.779, 3.25, 20.9], [9.006, 4.383, 17.751], [6.133, 1.375, 24.971], [7.109, 6.607, 19.422], [1.212, 3.125, 23.161], [1.212, 10.127, 23.16], [7.576, 4.875, 23.444], [10.009, 4.874, 20.832], [2.324, 1.376, 23.448], [0.618, 6.685, 20.797], [2.002, 8.402, 21.254], [7.575, 8.376, 23.445], [8.445, 8.39, 19.898], [7.253, 4.914, 21.376], [7.387, 1.513, 21.269], [3.74, 10.126, 22.964], [4.988, 6.624, 24.548], [6.461, 6.625, 23.157], [3.741, 6.628, 22.964], [9.916, 2.668, 19.363], [9.236, 8.256, 12.777], [0.883, 8.375, 24.972], [4.979, 7.183, 15.131], [1.334, 1.364, 21.372], [6.09, 3.092, 20.987], [9.991, 8.299, 21.28], [1.987, 4.96, 21.323], [0.883, 1.374, 24.972], [4.642, 8.046, 17.423], [6.133, 4.874, 24.97], [7.067, 8.266, 21.334], [3.33, 3.011, 15.56], [1.102, 9.915, 17.532], [10.204, 9.496, 17.146], [7.044, 8.947, 11.919], [7.003, 7.291, 16.685], [6.641, 3.177, 13.47], [0.524, 3.222, 17.064], [9.712, 3.024, 17.794], [3.409, 5.259, 14.382], [3.839, 3.771, 14.407], [7.141, 7.214, 13.782], [7.752, 7.727, 12.572], [4.078, 10.019, 19.585], [3.503, 4.487, 17.754], [7.622, 2.561, 14.329], [9.749, 8.717, 14.241], [9.348, 10.405, 20.112], [1.323, 9.688, 19.114], [5.675, 7.989, 16.322], [4.666, 0.88, 19.213], [1.429, 0.853, 17.223], [6.217, 9.356, 15.844], [9.508, 7.657, 15.282], [3.916, 1.472, 18.03], [9.608, 6.827, 19.326], [0.748, 8.921, 13.88], [5.93, 2.234, 12.44], [5.403, 3.82, 14.294], [6.123, 0.734, 18.807]]}, "structure_after_r2SCAN": {"cell_angstrom": [10.5, 10.5, 30.0], "elements": "O Si O Si O O O O O O Si O Si O O O O Si O Si O O O Si O O Si O O O O Si Si Si O O Si O Si O O O O O O O Si Si Si O Si O Si Si O Si O O O O Si O Si Si O O O O O O Si O O Hf O O Hf Hf Hf Hf O Hf O O Hf O Hf Hf Hf Hf O Hf O O O Hf O O Hf Hf O O O O O O O O O O O Hf Hf O O O O O Hf O Hf Hf O Hf Hf O O O Hf O O O O O O O Hf O O O O O O O P O O O P O P O P O P O O O P O O P P O O O O O O O O O", "tags": "0111001110100100101001000110011000001110001100011101000001111011111110112112122221121222211112211221122221221212112122212112111222211211111212111111111111111111111111111111", "positions_angstrom": [[3.092, 1.121, 7.394], [0.901, 9.339, 10.235], [5.349, 5.779, 9.671], [6.05, 9.22, 10.695], [2.183, 6.984, 5.603], [3.866, 6.94, 7.643], [1.979, 4.298, 11.562], [10.34, 8.215, 9.708], [3.91, 2.391, 10.784], [9.058, 6.115, 8.312], [2.637, 2.843, 11.764], [5.565, 9.463, 7.236], [1.804, 0.98, 8.359], [8.003, 6.588, 11.464], [3.583, 2.873, 5.58], [0.832, 9.074, 6.241], [9.345, 2.287, 10.257], [8.568, 6.41, 6.802], [1.915, 10.026, 9.141], [7.041, 9.083, 7.797], [3.903, 4.361, 7.877], [1.796, 8.761, 11.457], [1.005, 6.893, 7.914], [4.42, 4.039, 6.363], [9.868, 6.897, 5.912], [4.848, 8.163, 10.785], [5.458, 1.802, 10.905], [9.535, 0.22, 5.233], [8.294, 2.97, 7.862], [10.449, 0.063, 10.694], [1.361, 2.102, 9.421], [8.001, 0.454, 5.766], [0.483, 0.132, 5.968], [3.167, 1.306, 5.789], [6.786, 10.088, 5.028], [8.024, 4.979, 6.179], [4.173, 6.535, 13.935], [7.148, 4.369, 12.682], [8.26, 4.965, 11.658], [7.524, 7.674, 7.044], [7.779, 2.079, 5.587], [0.487, 0.898, 7.415], [6.964, 9.003, 9.38], [1.024, 6.513, 12.574], [7.997, 10.326, 7.295], [5.934, 3.531, 6.569], [3.774, 6.914, 5.999], [8.057, 2.946, 9.493], [0.681, 5.263, 11.639], [1.295, 1.915, 11.865], [7.532, 3.424, 6.511], [4.739, 6.114, 12.418], [3.947, 5.738, 8.75], [5.308, 9.598, 5.639], [4.627, 8.132, 5.287], [0.841, 7.464, 6.39], [4.285, 0.281, 5.221], [6.587, 2.266, 9.816], [5.412, 0.19, 10.812], [9.037, 9.816, 14.748], [0.287, 1.632, 10.601], [4.343, 5.45, 5.535], [10.381, 6.726, 9.052], [4.546, 6.58, 10.882], [7.978, 4.403, 10.18], [3.101, 7.689, 13.565], [3.394, 2.874, 13.194], [3.104, 6.235, 10.088], [9.765, 4.642, 12.178], [1.712, 0.873, 5.156], [1.689, 7.953, 12.858], [0.334, 5.643, 10.118], [3.933, 2.874, 23.062], [8.296, 8.74, 16.549], [4.721, 1.584, 20.532], [9.134, 8.12, 25.016], [3.155, 8.112, 19.114], [10.43, 2.869, 24.644], [2.519, 8.121, 23.544], [5.182, 2.869, 24.646], [6.654, 9.869, 23.254], [8.128, 0.943, 19.427], [2.285, 8.589, 17.251], [9.183, 6.368, 23.059], [0.682, 9.738, 21.17], [9.133, 1.122, 25.016], [10.43, 6.368, 24.644], [10.432, 9.868, 24.645], [7.767, 1.119, 23.541], [2.618, 2.506, 17.602], [4.39, 6.777, 20.008], [3.35, 4.875, 19.652], [8.917, 1.568, 17.521], [9.182, 9.868, 23.059], [3.884, 8.122, 25.02], [8.51, 4.804, 19.656], [1.957, 6.375, 19.314], [3.884, 4.626, 25.02], [2.518, 4.622, 23.545], [5.995, 6.308, 21.101], [7.983, 9.19, 18.394], [1.074, 4.619, 25.067], [3.884, 1.122, 25.019], [9.134, 4.621, 25.017], [1.405, 6.371, 23.256], [7.34, 2.992, 19.502], [9.184, 2.87, 23.058], [6.327, 8.118, 25.064], [2.183, 3.035, 19.514], [6.656, 2.869, 23.256], [4.976, 4.451, 20.757], [5.182, 9.868, 24.646], [0.903, 2.982, 21.018], [9.146, 4.1, 17.858], [6.326, 1.119, 25.067], [7.199, 6.334, 19.518], [1.405, 2.87, 23.257], [1.405, 9.871, 23.256], [7.768, 4.619, 23.541], [10.116, 4.583, 20.911], [2.517, 1.121, 23.545], [0.705, 6.397, 20.924], [2.131, 8.164, 21.281], [7.767, 8.12, 23.541], [8.555, 8.114, 20.012], [7.383, 4.664, 21.475], [7.534, 1.278, 21.378], [3.933, 9.87, 23.061], [5.181, 6.368, 24.645], [6.654, 6.369, 23.254], [3.934, 6.372, 23.06], [10.051, 2.364, 19.455], [9.275, 8.234, 12.774], [1.076, 8.12, 25.068], [5.025, 7.013, 15.178], [1.429, 1.098, 21.466], [6.212, 2.848, 21.13], [10.1, 8.026, 21.39], [2.113, 4.687, 21.423], [1.076, 1.119, 25.068], [4.74, 7.769, 17.539], [6.326, 4.618, 25.066], [7.183, 8.007, 21.434], [3.4, 2.822, 15.605], [1.215, 9.633, 17.626], [10.329, 9.239, 17.151], [7.115, 8.924, 11.888], [7.08, 7.038, 16.701], [6.706, 3.079, 13.471], [0.641, 2.908, 17.154], [9.833, 2.732, 17.9], [3.472, 5.084, 14.394], [3.898, 3.595, 14.464], [7.142, 7.204, 13.759], [7.804, 7.704, 12.572], [4.127, 9.794, 19.679], [3.596, 4.232, 17.836], [7.728, 2.414, 14.237], [9.799, 8.613, 14.276], [9.414, 10.125, 20.225], [1.336, 9.454, 19.215], [5.743, 7.768, 16.432], [4.789, 0.624, 19.335], [1.616, 0.546, 17.282], [6.281, 9.142, 15.968], [9.575, 7.47, 15.215], [4.099, 1.27, 18.135], [9.711, 6.552, 19.444], [0.796, 8.845, 13.898], [5.986, 2.203, 12.386], [5.47, 3.636, 14.338], [6.25, 0.404, 18.963]]}, "run_times": ["melt and quench of 2 cells with the learned potential PET-MAD, 64 runs (172 atoms): 2,562 to 6,478 s each on 4 vCPUs (AMD EPYC, Intel Xeon).", "r²SCAN relaxation, 127 runs (172 atoms): 106 to 929 s each on 16 vCPUs (AMD EPYC, Intel Xeon).", "HSE06 single point, 4 runs (172 atoms): 365 to 768 s each on 16 vCPUs (AMD EPYC, Intel Xeon)."]}